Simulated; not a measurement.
{"subject": "Diffusion of one W adatom on Rh(111) under 1.5% of biaxial tension", "series": ["Adatoms on Rh(111) under 1.5% of biaxial tension, in which the adatom changes", "W adatoms on Rh(111), under strain, in which the biaxial strain changes"], "substrate": "The cell has Rh₆₄ and one adatom, in 10.85 × 10.85 Å at 60°, and is 22.1 Å high. It was cut from the fcc crystal (a = 3.780 Å in PBEsol), with close-packed rows along x, and its lowest 32 atoms are held. The clean slab was relaxed in each semilocal method, also from one random shake, which found nothing lower by over 0.02 eV. No other reconstruction was tried, whatever the real face does.", "method": {"PBEsol": "Plane-wave PAW in the DFT code, with a cutoff of 420 eV (the middle of a smooth one), 3 × 3 k-points centred on Γ, Gaussian smearing of 0.15 eV extrapolated to zero, and a dipole correction. Sites and saddles were run without spin, unless a test of each found a lower magnetic state. Each site and saddle is converged to 0.03 eV/Å on DFT's own forces, and each saddle's DFT curvature along its path is negative or nearly zero, unless a doubt says otherwise. Forces had an SCF tolerance of 1e-6 eV an atom, which is looser than the default. Each energy had the default, and the program's search for lower electronic states. In a magnetic slab that search keeps the order of the slab's moments.", "r²SCAN+rVV10": "Converged in the same way at its own lattice constant (+0.2%), with a cutoff of 450 eV. Its points began at PBEsol's, and it had no search of its own for other sites or paths.", "RPBE": "Converged in the same way at its own lattice constant (+1.9%), with a cutoff of 420 eV. Its points began at PBEsol's, and it had no search of its own for other sites or paths.", "search": "The learned potential PET-MAD-S v1.6.0, corrected to this case's 12 PBEsol points, proposed the structures. From 6 unlike places it found 2 sites and traced 2 paths between sites, and 4 exchanges with one surface atom, of which DFT followed the lowest if it came within about 0.6 eV of the hops. Every energy here is DFT's, but which sites a saddle joins, and the stability of each point in other directions, rest on that corrected potential. An exchange that DFT didn't follow can still end far below the adatom's lowest site.", "left_out": "The energies have no zero-point or thermal part, and no spin–orbit coupling. The cell is neutral, and the surface has no defects but those named."}, "known_errors": ["No measurement on a strained, capped, alloyed or partly covered metal was compared. Against 87 measured barriers on flat faces, mostly of metals, r²SCAN+rVV10's median error is 26% (0.08 eV), more often too high than too low, which misses our mark of 20%. Between cases that share an adatom or a substrate and differ by over 0.1 eV, it has the right order in 169 of 186 pairs, with a mean error of 47% of the mean difference. The measurements have errors too, and those of different laboratories sometimes differ severalfold. On the 67 that all three have, the median errors are 25% in r²SCAN+rVV10, 26% in PBEsol and 19% in RPBE.", "Against 26 measured adsorption energies of metal atoms, nearly all on metals, r²SCAN+rVV10's median error is 26% (0.53 eV; always guessing the measured median gives 15%), and it binds too strongly in 21. That misses our mark of 10%.", "A harder search from other starts, begun on another potential, was made for 24 random cases of this sort. It changed none of 31 barriers by over 0.03 eV, and 2 more had a value in only one of the searches. Rearranged structures are only met by chance, and it met one over 0.1 eV below the usual search's lowest in 1 of those cases. In one its lowest site was 1.6 eV (20%) higher.", "In 15 random cases on flat metals, two more layers with a finer k-mesh and more vacuum changed barriers by a mean of 0.01 eV (2% of their mean size) and at most 0.03 eV, and adsorption energies by a mean of 0.04 eV (1% or less of their mean size) and at most 0.14 eV. In 1 case the larger cell gave no barrier. In one more the two cells' lowest sites were unlike structures, 2.8 eV apart.", "In 11 random cases on flat metals, a wider cell changed barriers by a mean of 0.01 eV (3% of their mean size) and at most 0.07 eV, and adsorption energies by a mean of 0.04 eV (1% of their mean size) and at most 0.11 eV. In one more the two cells' lowest sites were unlike structures, 1.1 eV apart."], "meanings": "An adsorption energy is from the clean slab and the free atom, and is negative where the atom binds. A barrier for hopping is the highest saddle on the lowest route that was found from the adatom's lowest site to a copy of it, less that site's energy. A structure counts as rearranged, and not as a site, if an atom of the slab has left its place, or if the adatom lies over 2 Å below where it would touch the slab from above (by covalent radii).", "doubts": ["Some of these results are doubtful; see the notes after them."], "energies_eV": {"barrier for hopping, in the easiest direction": {"PBEsol": 0.471, "r²SCAN+rVV10": 0.472, "RPBE": 0.436}, "adsorption energy": {"PBEsol": -7.455, "r²SCAN+rVV10": -6.541, "RPBE": -6.065}}, "agreement_between_methods": ["The barrier for hopping spans 0.036 eV among these 3 methods, or 8% of their mean size.", "The adsorption energy spans 1.390 eV among these 3 methods, or 21% of their mean size.", "They agree on the sign of each energy that more than one of them gives."], "rates_per_second": {"about": "At 25, 100, 250 and 400 °C, for crossing one copy of that saddle from the site that its barrier counts from, by transition-state theory with no tunnelling or recrossing. Every method takes PBEsol's prefactors, which treat the adatom alone, on a held slab, as a quantum harmonic oscillator. The prefactors haven't been checked against measurements, and an error of 0.1 eV in a barrier changes a rate 49-fold at 25 °C and 5.6-fold at 400 °C.", "hopping, in the easiest direction": {"prefactor": "2.8e12, 2.8e12, 2.8e12, 2.8e12 (from vibrations of 3.5, 3.5 and 5.7 THz at the site, and 4.4 and 5.6 THz across the saddle)", "PBEsol": "3.1e4, 1.2e6, 8.1e7, 8.3e8", "r²SCAN+rVV10": "3.0e4, 1.2e6, 8.0e7, 8.2e8", "RPBE": "1.2e5, 3.6e6, 1.8e8, 1.5e9", "fastest_over_slowest": "4.1, 3.1, 2.2, 1.9"}}, "routes_in_PBEsol": {"barrier for hopping, in the easiest direction": "Routes of this height span the whole plane. On the corrected potential one of them has 2 moves, of 1.6 and 1.6 Å, and advances by (-1.4, 2.4) Å."}, "sites_and_saddles_in_PBEsol": {"lowest site": {"place": "an hcp hollow (above an atom of the second layer)", "nearest_neighbours_A": "3 Rh at 2.28", "height_over_the_clean_slab's_outermost_atom_A": 1.59, "most_displaced_atom_of_the_slab": "Rh, by 0.18 Å", "adatom's_Bader_charge_e": 0.75, "adatom's_Hirshfeld_moment_muB": 0.0, "change_in_the_work_function_eV": -0.68, "atoms_around_the_adatom_A": "W 0.00 0.00 0.00; Rh 0.00 -1.72 -1.50; Rh -1.49 0.86 -1.50; Rh 1.49 0.86 -1.50; Rh -2.74 -1.58 -1.57; Rh 0.00 3.17 -1.57; Rh 2.74 -1.58 -1.57; Rh 0.00 0.00 -3.69"}, "saddle of the hop": {"energy_over_the_lowest_site_eV": 0.471, "place": "a bridge", "nearest_neighbours_A": "2 Rh at 2.23, 1 Rh at 2.58", "height_over_the_clean_slab's_outermost_atom_A": 1.56, "most_displaced_atom_of_the_slab": "Rh, by 0.26 Å", "adatom's_Bader_charge_e": 0.73, "adatom's_Hirshfeld_moment_muB": 0.0, "change_in_the_work_function_eV": -0.62, "adatom's_rough_share_of_the_motion_along_the_path": 0.83, "atoms_around_the_adatom_A": "W 0.00 0.00 0.00; Rh 0.75 1.43 -1.54; Rh -0.86 -1.36 -1.54; Rh 1.90 -1.10 -1.36; Rh -2.05 1.18 -1.43; Rh -0.74 0.43 -3.65; Rh 0.61 -3.55 -1.54; Rh 3.38 1.25 -1.54; Rh -3.52 -1.15 -1.55; Rh -0.76 3.62 -1.55; Rh 1.95 0.43 -3.69; Rh 0.60 -1.91 -3.69"}, "other site 1": {"energy_over_the_lowest_site_eV": 0.193, "place": "an fcc hollow (above no atom of the second layer)", "nearest_neighbours_A": "3 Rh at 2.27", "height_over_the_clean_slab's_outermost_atom_A": 1.6, "most_displaced_atom_of_the_slab": "Rh, by 0.21 Å", "adatom's_Bader_charge_e": 0.76, "adatom's_Hirshfeld_moment_muB": 0.0, "change_in_the_work_function_eV": -0.62, "atoms_around_the_adatom_A": "W 0.00 0.00 0.00; Rh -1.50 -0.87 -1.47; Rh 1.50 -0.87 -1.47; Rh 0.00 1.73 -1.47; Rh -2.76 1.59 -1.57; Rh 2.76 1.59 -1.57; Rh 0.00 -3.18 -1.57; Rh -1.34 0.78 -3.70; Rh 1.34 0.78 -3.70; Rh 0.00 -1.55 -3.70"}}, "clean_surface": {"work_function_eV": {"PBEsol": 5.25, "r²SCAN+rVV10": 5.15, "RPBE": 4.92}, "top_layer's_d_band_centre_from_the_Fermi_level_eV": {"PBEsol": {"Rh": -1.77}}, "largest_Hirshfeld_moment_of_an_atom_muB": {"PBEsol": 0.0, "r²SCAN+rVV10": 0.61, "RPBE": 0.0}}, "free_atom": {"moment_muB": {"PBEsol": 6.0, "r²SCAN+rVV10": 6.0, "RPBE": 6.0}, "note": "Each is that method's lowest state, while the real atom has 4 unpaired electrons (by ASE's table)."}, "notes_on_the_results": {"doubts": ["The clean slab is magnetic in r²SCAN+rVV10 (up to 0.61 μB on an atom), but not in PBEsol and RPBE. That magnetism may be an error of the functional, which its values then carry."]}, "run_times": ["r²SCAN+rVV10 relaxation of a bulk metal in the DFT code (1 atoms): 9 s on 8 vCPUs (AMD EPYC).", "r²SCAN+rVV10 relaxation of a clean slab (64 atoms): 1,048 s on 16 vCPUs (AMD EPYC).", "PBEsol relaxation of a bulk metal in the DFT code (1 atoms): 8 s on 8 vCPUs (AMD EPYC).", "PBEsol relaxation of a clean slab, 2 runs (64 atoms): 45 to 231 s each on 16 vCPUs (AMD EPYC).", "search for sites and paths on the learned potential PET-MAD-S v1.6.0 (65 atoms): 158 s on 8 vCPUs (AMD EPYC).", "PBEsol single points that steer the search in the DFT code, 2 runs (65 atoms): 13 s each on one H100.", "search for sites and paths on the learned potential PET-MAD-S v1.6.0, corrected to the DFT points so far, 2 runs (65 atoms): 188 to 256 s each on 8 vCPUs (AMD EPYC).", "PBEsol points that settle a minimum, and its search for lower states, in the DFT code, 2 runs (65 atoms): 30 to 34 s each on one H100.", "PBEsol points that settle a saddle, and its search for lower states, in the DFT code (65 atoms): 36 s on one H100.", "PBEsol single point of a clean slab, with the search for lower states, in the DFT code (64 atoms): 349 s on 16 vCPUs (AMD EPYC).", "PBEsol states of a free atom in the DFT code (1 atoms): 13 s on 8 vCPUs (AMD EPYC).", "PBEsol single points for the adatom's vibrations in the DFT code, 2 runs (65 atoms): 17 s each on one H100.", "r²SCAN+rVV10 single point of a clean slab, with the search for lower states, in the DFT code (64 atoms): 357 s on 16 vCPUs (AMD EPYC).", "r²SCAN+rVV10 states of a free atom in the DFT code (1 atoms): 31 s on 8 vCPUs (AMD EPYC).", "r²SCAN+rVV10 points that settle a minimum, and its search for lower states, in the DFT code, 2 runs (65 atoms): 46 to 57 s each on one H100.", "r²SCAN+rVV10 points that settle a saddle, and its search for lower states, in the DFT code (65 atoms): 47 s on one H100.", "RPBE relaxation of a bulk metal in the DFT code (1 atoms): 8 s on 8 vCPUs (AMD EPYC).", "RPBE relaxation of a clean slab, 2 runs (64 atoms): 99 to 370 s each on 16 vCPUs (AMD EPYC, Intel Xeon).", "RPBE single point of a clean slab, with the search for lower states, in the DFT code (64 atoms): 243 s on 16 vCPUs (AMD EPYC).", "RPBE states of a free atom in the DFT code (1 atoms): 13 s on 8 vCPUs (AMD EPYC).", "RPBE points that settle a minimum, and its search for lower states, in the DFT code, 2 runs (65 atoms): 30 to 65 s each on one H100.", "RPBE points that settle a saddle, and its search for lower states, in the DFT code (65 atoms): 48 s on one H100."]}